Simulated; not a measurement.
{"material": "amorphous Si₉₄Zr₆ oxynitride with 28% N", "family": "silicate glasses and oxynitrides", "design": {"base": "Si", "second": "Zr", "second_percent": 6, "third": null, "third_percent": 0, "fourth": null, "fourth_percent": 0, "nitrogen": 28}, "nominal_atomic_percent": {"N": 17.83, "O": 45.86, "Si": 34.13, "Zr": 2.18}, "method": "One cell of this glass, which learned potentials quenched from the melt and DFT then relaxed. One cell's values scatter about the glass's. Springs kept the hot anions from pairing. So fast a quench leaves more disorder than a real glass has, and the composition may really crystallise or unmix. VASP then calculated the cells in r²SCAN+rVV10 at one k-point, without spin. A cell counts as relaxed if no force is over 0.15 eV/Å. A learned potential proposes how the ions follow a strain or a field, and directions in which it slides are pinned. That can leave one cell's modulus a fifth too high. The moduli are Voigt's averages, an upper bound. Neighbours are counted within 1.32 times the cation's usual distance to its three nearest anions, and their means are over the cations. The mean bond length averages each kind of bond's median. The formation energy is from the elements' crystals and molecules, whose runs had their own cutoff and k-meshes, with no correction. The electrons' responses are plain r²SCAN's. The spectrum is of independent electrons on a finer mesh, with the empty bands raised by HSE06's shift. Tauc's line is fitted where α is 30,000 to 200,000 per cm, and no gap is given where it ends well below the cells' lowest transitions. The index is at 633 nm, from ε∞ in a finite field, with that spectrum's dispersion.", "check_against_measurements": {"summary": "Against measurements on dense films and bulk glasses of oxides and oxynitrides, this method's mean error, and its root-mean-square error in a change, were: density 1% low and 5% (45 cases); Young's modulus 18% low and 21% (29 cases); index 1% high and 3% (34 cases); dielectric constant κ 3% low and 37% (76 cases); Tauc gap 13% low and 23% (31 cases, and 1 with no value). Over amorphous materials of all sorts, they were 1% high and 2% for 50 bond lengths, and 1% high and 13% for 53 coordination numbers. No formation energy or thermal conductivity was compared.", "properties": {"density": {"bar": "met", "least_change_taken_as_resolved": "12%"}, "Young's modulus": {"bar": "missed, with an error in a change of 21% (23% among films), against a bar of 11% and 64% for predicting no change", "least_change_taken_as_resolved": "26%"}, "refractive index": {"bar": "missed, with an error in a change of 4.1% among films, against a bar of 3.5% and 19% for predicting no change", "least_change_taken_as_resolved": "7%"}, "dielectric constant κ": {"bar": "missed, with an error in a change of 37% (45% among films), against a bar of 15% and 90% for predicting no change", "least_change_taken_as_resolved": "57%"}, "Tauc gap": {"bar": "missed, with an error in a change of 23%, against a bar of 9% and 39% for predicting no change", "least_change_taken_as_resolved": "26%"}, "mean bond length": {"bar": "missed, with an error in a change of 2.7% among films, against a bar of 2% and 22% for predicting no change", "least_change_taken_as_resolved": "4%"}, "mean coordination number": {"bar": "missed, with an error in a change of 13% (15% among films), against a bar of 10% and 69% for predicting no change", "least_change_taken_as_resolved": "17%"}}}, "atoms_in_the_cell": {"N": 18, "O": 47, "Si": 35, "Zr": 2}, "density_g_per_cm3": 2.717, "youngs_modulus_gpa": 113.679, "mean_coordination": 4.027, "mean_bond_length_angstrom": 1.689, "formation_energy_ev_per_atom": -2.371, "static_dielectric_constant": 5.708, "refractive_index": 1.682, "tauc_gap_ev": 4.559, "bulk_modulus_gpa": 81.647, "shear_modulus_gpa": 44.828, "electronic_dielectric_constant": 2.773, "hse06_gap_between_levels_at_gamma_ev": 3.529, "failures": [], "structure_from_the_learned_potential": {"cubic_cell_side_angstrom": 11.014, "positions_angstrom": {"N": [[0.091, 3.247, 3.934], [10.26, 0.651, 1.345], [8.461, 3.673, 0.047], [6.961, 5.606, 1.398], [0.144, 5.43, 10.76], [6.4, 4.802, 6.404], [5.556, 9.367, 4.337], [3.944, 0.301, 4.57], [4.482, 0.892, 7.47], [5.317, 9.659, 0.459], [10.242, 9.621, 3.157], [10.166, 10.136, 5.968], [4.9, 6.928, 10.804], [1.955, 10.246, 6.755], [8.67, 2.762, 5.779], [6.325, 0.415, 2.464], [8.916, 3.762, 2.887], [6.427, 0.88, 5.279]], "O": [[9.196, 7.158, 1.88], [4.485, 4.479, 0.763], [3.325, 1.892, 2.573], [3.102, 10.49, 9.241], [1.914, 7.266, 6.763], [2.893, 0.132, 0.669], [10.602, 3.133, 9.405], [0.266, 5.407, 2.486], [2.902, 8.595, 0.239], [1.262, 1.254, 9.842], [9.602, 0.735, 9.749], [7.354, 7.837, 0.006], [2.477, 6.136, 1.071], [3.653, 5.291, 6.631], [8.137, 3.681, 8.263], [4.014, 9.065, 7.15], [7.848, 10.657, 0.267], [10.893, 7.347, 9.043], [4.67, 3.476, 8.086], [9.537, 1.082, 4.018], [8.667, 5.562, 6.319], [6.353, 3.236, 2.245], [10.012, 9.349, 10.783], [2.817, 4.325, 3.548], [0.071, 9.795, 8.503], [8.711, 8.52, 8.647], [4.685, 2.92, 5.566], [1.325, 4.843, 5.622], [7.522, 10.373, 7.312], [10.946, 1.135, 7.535], [3.487, 9.58, 2.569], [2.888, 8.554, 4.797], [1.184, 0.438, 3.413], [10.208, 7.549, 4.298], [6.996, 8.279, 2.454], [6.414, 2.158, 9.459], [1.19, 5.172, 8.095], [10.941, 3.284, 1.092], [2.369, 6.709, 9.616], [6.098, 8.891, 9.02], [2.212, 2.264, 5.009], [6.888, 6.847, 4.594], [6.975, 7.637, 6.978], [0.589, 7.702, 1.657], [6.32, 4.761, 9.893], [3.851, 1.843, 9.972], [8.113, 9.239, 4.754]], "Si": [[0.861, 6.132, 9.359], [4.915, 2.049, 8.779], [5.855, 0.037, 3.957], [6.884, 8.375, 4.075], [3.667, 9.772, 0.99], [7.329, 8.899, 7.951], [0.855, 6.152, 1.188], [6.569, 10.537, 1.167], [2.545, 1.195, 3.821], [5.885, 8.324, 10.506], [0.306, 10.57, 7.113], [8.027, 4.067, 6.678], [2.709, 0.717, 10.206], [1.634, 3.726, 4.515], [3.442, 10.523, 7.678], [7.365, 3.525, 9.685], [10.85, 1.55, 9.137], [2.602, 8.661, 6.386], [10.373, 7.998, 2.661], [5.674, 5.439, 0.201], [10.618, 0.238, 2.86], [7.688, 4.001, 1.704], [2.057, 5.637, 6.799], [10.158, 8.749, 9.289], [3.908, 9.563, 4.103], [4.879, 1.304, 5.842], [7.664, 7.156, 1.447], [10.586, 3.956, 2.508], [9.46, 2.756, 4.265], [3.196, 7.049, 10.948], [4.842, 4.184, 6.648], [10.228, 3.897, 10.785], [9.506, 10.891, 0.146], [7.204, 6.303, 6.103], [9.791, 9.102, 4.716]], "Zr": [[4.351, 3.544, 2.47], [8.416, 0.534, 5.979]]}}, "structure_relaxed_by_dft": {"cubic_cell_side_angstrom": 10.986, "positions_angstrom": {"N": [[0.092, 3.218, 3.926], [10.25, 0.68, 1.321], [8.44, 3.652, 0.056], [6.944, 5.596, 1.385], [0.168, 5.402, 10.751], [6.379, 4.809, 6.404], [5.545, 9.344, 4.308], [3.922, 0.292, 4.578], [4.48, 0.882, 7.47], [5.281, 9.652, 0.458], [10.208, 9.594, 3.122], [10.15, 10.102, 5.941], [4.896, 6.918, 10.77], [1.965, 10.224, 6.73], [8.635, 2.749, 5.755], [6.282, 0.46, 2.439], [8.897, 3.767, 2.88], [6.414, 0.872, 5.262]], "O": [[9.206, 7.116, 1.833], [4.482, 4.439, 0.711], [3.312, 1.867, 2.576], [3.084, 10.46, 9.232], [1.881, 7.251, 6.761], [2.838, 0.129, 0.682], [10.553, 3.14, 9.37], [0.302, 5.382, 2.498], [2.875, 8.566, 0.225], [1.233, 1.256, 9.809], [9.554, 0.735, 9.703], [7.341, 7.832, 10.983], [2.508, 6.102, 1.079], [3.629, 5.278, 6.612], [8.103, 3.634, 8.233], [4.009, 9.017, 7.161], [7.829, 10.63, 0.265], [10.859, 7.311, 9.027], [4.658, 3.47, 8.082], [9.502, 1.072, 3.988], [8.653, 5.551, 6.319], [6.332, 3.241, 2.266], [10.006, 9.331, 10.761], [2.809, 4.302, 3.539], [0.09, 9.765, 8.475], [8.695, 8.511, 8.623], [4.684, 2.91, 5.569], [1.299, 4.844, 5.596], [7.5, 10.383, 7.315], [10.91, 1.138, 7.498], [3.456, 9.544, 2.569], [2.903, 8.5, 4.798], [1.169, 0.429, 3.434], [10.174, 7.52, 4.273], [7.021, 8.264, 2.443], [6.382, 2.149, 9.484], [1.178, 5.132, 8.074], [10.919, 3.261, 1.094], [2.373, 6.67, 9.583], [6.076, 8.894, 8.997], [2.204, 2.256, 5.03], [6.889, 6.831, 4.575], [6.968, 7.652, 6.941], [0.63, 7.681, 1.667], [6.335, 4.773, 9.842], [3.816, 1.847, 9.969], [8.093, 9.253, 4.733]], "Si": [[0.862, 6.098, 9.338], [4.889, 2.044, 8.782], [5.845, 0.046, 3.931], [6.873, 8.363, 4.058], [3.626, 9.745, 0.991], [7.309, 8.898, 7.939], [0.886, 6.128, 1.2], [6.529, 10.556, 1.141], [2.534, 1.187, 3.835], [5.869, 8.32, 10.482], [0.315, 10.544, 7.084], [8.004, 4.055, 6.66], [2.673, 0.717, 10.191], [1.624, 3.711, 4.51], [3.442, 10.486, 7.674], [7.351, 3.507, 9.667], [10.8, 1.56, 9.097], [2.597, 8.632, 6.383], [10.358, 7.972, 2.636], [5.664, 5.424, 0.18], [10.592, 0.238, 2.833], [7.664, 3.996, 1.708], [2.032, 5.624, 6.78], [10.144, 8.724, 9.266], [3.897, 9.534, 4.097], [4.871, 1.292, 5.837], [7.661, 7.137, 1.429], [10.569, 3.944, 2.508], [9.43, 2.748, 4.247], [3.199, 7.023, 10.913], [4.825, 4.179, 6.643], [10.2, 3.886, 10.767], [9.484, 10.872, 0.139], [7.192, 6.298, 6.094], [9.771, 9.077, 4.688]], "Zr": [[4.33, 3.528, 2.441], [8.402, 0.519, 5.952]]}}, "run_times": ["melt and quench on the learned potential PET-MAD-S 1.6 (with VASP's single points, to correct its pressure), 6 runs (99 to 102 atoms): 3,388 to 11,567 s each on 4 vCPUs (AMD EPYC, Intel Xeon).", "r²SCAN+rVV10 relaxation in VASP, 6 runs (99 to 102 atoms): 257 to 473 s each on 16 vCPUs (AMD EPYC, Intel Xeon).", "r²SCAN response to a field in VASP, 4 runs (99 to 102 atoms): 984 to 2,147 s each on 16 vCPUs (AMD EPYC, Intel Xeon).", "r²SCAN+rVV10 force constants in VASP, 4 runs (99 to 102 atoms): 318 to 762 s each on 16 vCPUs (AMD EPYC, Intel Xeon).", "r²SCAN+rVV10 elastic constants in VASP, 6 runs (99 to 102 atoms): 674 to 1,005 s each on 16 vCPUs (AMD EPYC, Intel Xeon).", "HSE06 levels in VASP, 4 runs (99 to 102 atoms): 102 to 208 s each on 16 vCPUs (AMD EPYC).", "r²SCAN optical spectrum in VASP, 4 runs (99 to 102 atoms): 358 to 805 s each on 16 vCPUs (AMD EPYC, Intel Xeon).", "r²SCAN response to a field in VASP (again, by damped steps, as the Born charges had missed their sum rule), 2 runs (99 to 102 atoms): 994 to 1,548 s each on 16 vCPUs (AMD EPYC, Intel Xeon)."]}